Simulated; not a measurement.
{"formula": "SrIrV2O8", "space_group": "P-3m1", "property": "band gap", "method": {"name": "HSE06, without phonons or spin–orbit coupling", "program": "dft", "known_error": "In our one test on a magnet of a 4d or 5d metal HSE06's gap was about 2 eV wider than the measured one, and in 44 magnetic insulators of 3d metals it missed by 0.7 eV on average."}, "notes": ["Whether the gap is direct is judged in the zone of the magnetic cell, which is twice as large as the crystal's primitive cell and folds its bands.", "HSE06 with spin–orbit coupling isn't set up here for magnets.", "Spin–orbit coupling, which is left out, may change this gap.", "An atomic sphere holds only a third to three quarters of a 4d or 5d ion's spin.", "The remaining notes are on the crystal's structure and ground state.", "Without a U, r²SCAN can turn an insulating oxide or halide with moments into a metal.", "The magnetic orders were compared without spin–orbit coupling, which is strong on Ir, and can change which is lowest.", "r²SCAN can give a metal moments that are too large, or that the real one lacks, and can choose the wrong order."], "caution": "Some of these results are doubtful; see the notes after them.", "values": {"band_gap_eV": 0.95, "gap_type": "indirect", "least_direct_gap_eV": 0.99, "band_gap_with_spin_orbit_eV": null, "sizes_of_the_largest_moments_within_atomic_spheres_μB": {"Ir": 0.48}}, "structure": {"cell": {"a": 5.507, "c": 6.731}, "sites": [["Sr", "1a", 0, 0, 0], ["Ir", "1b", 0, 0, 0.5], ["V", "2d", "1/3", "2/3", 0.2427], ["O", "2d", "1/3", "2/3", 0.9987], ["O", "6i", 0.1602, 0.8398, 0.3194]], "relaxed_in": "r²SCAN", "starting_structure": "a calculated one from the Alexandria database"}, "ground_state": {"method": "r²SCAN", "program": "dft", "energy_above_hull_meV_per_atom": 81, "band_gap_eV": 0.0, "band_gap_with_spin_orbit_eV": 0.0, "magnetic_order": "antiferromagnetic", "kind_of_order_is_decided_in_this_method": false}, "notes_on_the_results": {"notes": ["HSE06 can hold up moments and open a false gap in a compound of a 4d or 5d metal that is really a metal, as many ruthenates and molybdates are.", "The structure was relaxed as a metal's, since r²SCAN leaves it no gap.", "The remaining notes are on the crystal's structure and ground state.", "The magnetic order is undecided, since the lowest states are too close to rank with confidence.", "A distortion to a lower symmetry strains the crystal by up to 0.2% and shifts atoms by up to 0.02 Å, which is averaged out in the structure that is given.", "The ground state's Fermi level lies about 0.4 eV below a gap of about 1.6 eV, with 2 holes between them for every 24 atoms.", "Spin–orbit coupling takes the ground state's largest spin moment from 0.43 to 0.19 μB."]}, "run_times": {"this_property": ["HSE06 single point with band energies, 2 runs (24 atoms, 50 k-points, spin-polarised): 3.0 min (bands at 9 k-points) and 3.5 min (bands at 5 k-points) on 16 vCPUs (AMD EPYC).", "HSE06 single point with band energies (24 atoms, 50 k-points, bands at 9 k-points, spin-polarised): 2.9 min on 32 vCPUs (AMD EPYC).", "PBEsol+U single point, 4 runs (24 atoms, 9 k-points, spin-polarised): 8 to 33 s each on 4 vCPUs (AMD EPYC), summing to 62 s.", "PBEsol+U search for the lowest filling of the orbitals (24 atoms, 9 k-points, spin-polarised, light settings): 7.3 min on 4 vCPUs (AMD EPYC).", "Together these used 3.8 vCPU-hours."]}}